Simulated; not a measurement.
{"formula": "Ni2Pt6B", "space_group": "Fm-3m", "property": "magnetic ground state among collinear orders", "method": {"name": "r²SCAN", "program": "dft", "known_error": "On metals of V to Ni other than oxides and halides in our tests, it told rightly whether a magnet has a net moment or is an antiferromagnet in 82 of 96, made strong magnets' net moments 14% too large on average, and gave moments to 13 of 22 that have no magnetic order. Its competing phases and elements may have used any of our builds. Put on one zero, their energies agreed within 0.13 meV per atom in nine of ten, but about one magnetic run in fifty ended in another state."}, "notes": ["The moments are spins alone, and a site's is that within a sphere whose radius is about 0.4 of its atom's shortest bond.", "The values with spin–orbit coupling rest on a further run, with no atom moved and the spins started along c. All the others leave it out.", "Plain r²SCAN's moments in the antiferromagnetic metals that we tested were about right where the measured ones are large, but 1 to 2 μB too high where those are about 2 μB or less. Plain r²SCAN also gives moments, small or large, to many metals that have no magnetic order."], "caution": "Some of these results are doubtful; see the notes after them.", "values": {"magnetic_order": "antiferromagnetic", "kind_of_order_is_decided_in_this_method": true, "net_moment_μB_per_formula_unit": 0.0, "site_moments_μB": {"Ni": [1.18, -1.18], "Pt": [0.07, -0.07]}, "with_spin_orbit": {"sizes_of_spin_moments_μB": {"Ni": 1.26}}, "without_it_on_the_same_k_points": {"sizes_of_spin_moments_μB": {"Ni": 1.2}}, "list_of_orders": [{"order": "the ground state's order (spins opposed in half of the Ni–Ni pairs at 3.98 Å)", "energy_meV_per_magnetic_atom": -63}, {"order": "spins opposed in 1/3 of the Ni–Ni pairs at 3.98 Å", "energy_meV_per_magnetic_atom": -24}, {"order": "spins opposed in all of the Ni–Ni pairs at 3.98 Å", "energy_meV_per_magnetic_atom": -11.6}, {"order": "parallel spins", "energy_meV_per_magnetic_atom": 0}]}, "structure": {"cell": {"a": 7.968}, "sites": [["Ni", "8c", 0.25, 0.25, 0.25], ["Pt", "24e", 0.2579, 0, 0], ["B", "4a", 0, 0, 0]], "relaxed_in": "r²SCAN", "starting_structure": "a calculated one from the Alexandria database"}, "ground_state": {"method": "r²SCAN", "program": "dft", "energy_above_hull_meV_per_atom": 97}, "notes_on_the_results": {"notes": ["By their coarse meshes of k-points, the list's energies can be several meV off.", "Spins are opposed in half of the Ni–Ni pairs at 3.98 Å and in half at 5.63 Å. The spins form (111) layers 2.3 Å apart, two up and two down.", "This is the lowest state found from seven collinear starts. The list's distances and energies, per Ni, are from rougher runs with fewer k-points, on the structure relaxed from parallel spins. With the two compared states relaxed and with the full k-points, this state lies 78 meV per Ni below parallel spins. The list leaves out further states, from +33 up.", "In its magnetic order, a distortion strains the crystal by up to 1.1%, which is averaged out in the structure that is given."]}}